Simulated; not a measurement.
{"formula": "CsRb2PuI8", "space_group": "P2/m", "property": "band gap", "method": {"name": "HSE06, without phonons or spin–orbit coupling", "program": "dft", "known_error": "In our tests HSE06 left no gap in two magnets that are measured to have one of about 1 eV or more."}, "notes": ["The calculation keeps the crystal's symmetry, so it could miss a gap that needs orbitals or charges to order, or atoms to pair.", "The remaining notes are on the crystal's structure and ground state.", "A partly filled 5f shell has several states in r²SCAN, and a calculation can end in one that is up to 0.1 eV per atom above the lowest, with another gap and another ranking of the magnetic orders.", "r²SCAN+rVV10 can give a metal moments that are too large, or that the real one lacks, and can choose the wrong order."], "caution": "The crystal's structure or ground state is in some doubt; see the notes after the results.", "values": {"band_gap_eV": 0.0}, "structure": {"cell": {"a": 6.516, "b": 8.076, "c": 10.442, "beta": 108.49}, "sites": [["Cs", "1a", 0, 0, 0], ["Rb", "2n", 0.3336, 0.5, 0.6762], ["Pu", "1c", 0, 0, 0.5], ["I", "2m", 0.3719, 0, 0.7631], ["I", "2n", 0.2469, 0.5, 0.0008], ["I", "4o", 0.1833, 0.2576, 0.3604]], "relaxed_in": "r²SCAN+rVV10", "starting_structure": "a calculated one from the Alexandria database"}, "ground_state": {"method": "r²SCAN+rVV10", "program": "dft", "energy_above_hull_meV_per_atom": 24, "band_gap_eV": 0.0, "band_gap_with_spin_orbit_eV": 0.0, "magnetic_order": "antiferromagnetic"}, "notes_on_the_results": {"notes": ["The remaining notes are on the crystal's structure and ground state.", "The ground state's moments on plutonium are the spins alone, without the orbital moments that spin–orbit coupling brings. The real moments on plutonium, and their order, may be quite different, or they may vanish.", "r²SCAN puts the filled 5f levels of plutonium too high and the empty ones too low, which can close a gap. Such salts are usually insulators, so the real crystal may well have a gap."]}, "run_times": {"this_property": ["HSE06 single point with band energies, 2 runs (24 atoms, 6 k-points, bands at 9 k-points, spin-polarised): 48 to 50 min each on 32 vCPUs (Intel Xeon).", "PBEsol+U single point, 3 runs (24 atoms, 6 k-points, spin-polarised): 95 s to 2.8 min each on 4 vCPUs (Intel Xeon), summing to 6.5 min.", "PBEsol+U search for the lowest filling of the orbitals (24 atoms, 6 k-points, spin-polarised, light settings): 14 min on 16 vCPUs (Intel Xeon).", "HSE06 single point with band energies, with its SCF unconverged, 4 runs (24 atoms, 6 k-points, bands at 9 k-points, spin-polarised): 1.9 to 6.4 min each on 32 vCPUs, summing to 13 min.", "Together these used 63 vCPU-hours."]}}